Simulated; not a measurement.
{"formula": "Ca2PtGe3", "space_group": "Cm", "property": "Bader charges", "method": {"name": "r²SCAN, with Bader's analysis of the density", "program": "our DFT code", "known_error": "In our tests on over 100 crystals, our DFT code's and VASP's mean charges of an element differed by 0.01 e in the median, and by about 0.3 e at most, in perchlorates, where our DFT code's match a calculation with all the electrons."}, "notes": ["Sites are numbered by element in the order of the structure's list, and are given only where an element's atoms differ by 0.05 e or more.", "A Bader charge is not an oxidation state: in a salt it's usually smaller, and in an alloy it also counts how the atoms share the space.", "Our own script averages the atoms' charges, and gives any maximum of the density on a bond between two like atoms of a non-metal or metalloid to those atoms.", "Electrons between the atoms, as in an electride, count as an atom's unless the density has a maximum there.", "The values leave out spin–orbit coupling."], "structure": {"cell": {"a": 10.245, "b": 4.536, "c": 7.265, "beta": 133.42}, "sites": [["Ca", "2a", 0, 0, 0], ["Ca", "2a", 0.1062, 0, 0.6102], ["Pt", "2a", 0.384, 0, 0.577], ["Ge", "2a", 0.3872, 0, 0.2139], ["Ge", "2a", 0.6972, 0, 1.0015], ["Ge", "2a", 0.7201, 0, 0.3981]], "relaxed_in": "r²SCAN", "starting_structure": "a calculated one from the Alexandria database"}, "values": {"mean_charges_e": {"Ca": 1.37, "Pt": -1.41, "Ge": -0.44}, "charges_of_unlike_sites_e": {"Ge1": -0.57, "Ge2": -0.49, "Ge3": -0.28}, "mean_basin_volumes_Å3": {"Ca": 13.7, "Pt": 27.6, "Ge": 22.6}}, "ground_state": {"method": "r²SCAN", "program": "our DFT code", "energy_above_hull_meV_per_atom": 97, "magnetic_order": "none"}, "notes_on_the_results": {"notes": ["The remaining notes are on the crystal's structure and ground state.", "The crystal lies 97 meV per atom above another structure of this formula, one from OQMD in space group P6/mmm."]}, "run_times": {"this_property": ["Our DFT code, r²SCAN single point with Bader charges (6 atoms, 768 k-points): 73 s on 4 vCPUs (Intel Xeon)."]}}